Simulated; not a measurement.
{"formula": "Gd3OsO7", "space_group": "Amm2", "property": "electronic permittivity and Born charges", "method": {"name": "HSE06 perturbation theory, with the ions held, on the structure from r²SCAN, in its magnetic order and averaged over that order's domains", "program": "dft", "known_error": "In our tests of HSE06 on 15 magnetic insulators, beside four in which it gave no value or didn't finish, the electronic permittivity was typically 6% from the measured one, and no crystal's mean error was much over 10%, except in two compounds of Eu, whose values were 20 and 51% too high, but no tested crystal had a moment on a 4d or 5d metal."}, "notes": ["The indices and the reflectance, at normal incidence, hold well below the gap and above the vibrations, and the polarisability is by Clausius and Mossotti's relation. A single permittivity is a mean over directions, and the single index and the reflectance follow from the mean electronic permittivity. The principal indices are listed lowest first, and the birefringence is their spread.", "Tensors have x along a and y in the plane of a and b, and a Born tensor is that of the atom at its site's listed position, with a row for each direction of the field. An element's sites are numbered in the structure's order.", "The structure's stability wasn't tested in HSE06.", "The values leave out spin–orbit coupling.", "The remaining notes are on the crystal's structure and ground state.", "With spin–orbit coupling a gap in r²SCAN is usually too narrow, so it needn't be nearer the real one than the gap without.", "The magnetic orders were compared without spin–orbit coupling, which is strong on Os, and can change which is lowest.", "r²SCAN can choose the wrong magnetic order, or give one to a crystal that really has none."], "caution": "Some of these results are doubtful; see the notes after them.", "values": {"electronic_permittivity": 4.88, "refractive_index": 2.21, "principal_refractive_indices": [2.172, 2.183, 2.273], "birefringence": 0.1, "reflectance_below_the_gap": 0.142, "electronic_polarisability_Å3_per_formula_unit": 19.7, "electronic_permittivity_tensor": [[5.16, 0, 0], [0, 4.76, 0], [0, 0, 4.72]], "born_charges_e": [{"site": "Gd1", "mean": 4.01, "tensor": [[4.41, 0, -0.24], [0, 3.46, 0], [0.02, 0, 4.16]]}, {"site": "Gd2", "mean": 4.16, "tensor": [[3.87, 0, 0], [0, 4.71, 0.15], [0, -0.26, 3.91]]}, {"site": "Gd3", "mean": 4.24, "tensor": [[3.9, 0, 0], [0, 4.84, -0.07], [0, 0.32, 3.97]]}, {"site": "Os", "mean": 6.24, "tensor": [[6.73, 0, 1.13], [0, 5.67, 0], [-0.03, 0, 6.33]]}, {"site": "O1", "mean": -2.77, "tensor": [[-5.51, 0, 0], [0, -1.5, 0], [0, 0, -1.32]]}, {"site": "O2", "mean": -2.81, "tensor": [[-5.49, 0, 0], [0, -1.54, 0], [0, 0, -1.39]]}, {"site": "O3", "mean": -2.74, "tensor": [[-2.46, 0, 0], [0, -2.74, -0.17], [0, -0.02, -3.02]]}, {"site": "O4", "mean": -2.75, "tensor": [[-2.52, 0, 0], [0, -2.79, 0.04], [0, -0.28, -2.96]]}, {"site": "O5", "mean": -2.59, "tensor": [[-2.07, 0.37, 0.23], [0.19, -2.86, -1.08], [0.14, -1.09, -2.84]]}, {"site": "O6", "mean": -2.59, "tensor": [[-2.15, -0.41, 0.24], [-0.22, -2.95, 1.37], [0.14, 1.34, -2.67]]}]}, "structure": {"cell": {"a": 7.419, "b": 10.627, "c": 7.418}, "sites": [["Gd", "4c", 0.2484, 0, 0], ["Gd", "4d", 0, 0.2243, 0.3165], ["Gd", "4e", 0.5, 0.2307, 0.7282], ["Os", "4c", 0.251, 0, 0.525], ["O", "2a", 0, 0, 0.4508], ["O", "2b", 0.5, 0, 0.6043], ["O", "4d", 0, 0.1337, 0.0443], ["O", "4e", 0.5, 0.132, 0.9978], ["O", "8f", 0.2148, 0.126, 0.718], ["O", "8f", 0.2869, 0.1283, 0.3416]], "relaxed_in": "r²SCAN", "starting_structure": "a calculated one from the Materials Project"}, "ground_state": {"method": "r²SCAN", "program": "dft", "energy_above_hull_meV_per_atom": 0, "magnetic_order": "ferrimagnetic", "kind_of_order_is_decided_in_this_method": false}, "notes_on_the_results": {"notes": ["Where the gap without exact exchange is narrow or closed, as it is here, HSE06's electronic permittivity can be far off.", "The remaining notes are on the crystal's structure and ground state.", "The crystal's relaxation began in space group Cmcm with 22 atoms in the primitive cell, and didn't keep that symmetry.", "The magnetic order is undecided, since the lowest states are too close to rank with confidence.", "Without a U, the gap in r²SCAN of a compound with moments on an open d shell can be several times too narrow."]}, "run_times": {"this_property": ["HSE06 single point (22 atoms, 36 k-points, spin-polarised): 2.9 min on 16 vCPUs (Intel Xeon).", "HSE06 DFPT permittivity and Born charges with their ground state (22 atoms, 36 k-points, further k-points of its own for the field's response, spin-polarised): 20 min on 32 vCPUs (AMD EPYC).", "Together these used 12 vCPU-hours."]}}